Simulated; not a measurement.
{"formula": "Ba6RhPt", "space_group": "Amm2", "property": "electric field gradients and quadrupole couplings", "method": {"name": "r²SCAN+rVV10", "program": "dft", "known_error": "These runs use the DFT code's usual PAW data, as the ground state did."}, "notes": ["The gradients are for atoms at rest. Vzz is the tensor's principal value of largest size. A coupling is the size of eQVzz/h, for the isotope's tabulated quadrupole moment Q (Stone, IAEA, INDC(NDS)-0833, 2021). A site's number counts its element's sites in the structure's order.", "Spin–orbit coupling is left out, which can move the gradients at and beside Pt. In our tests it moved some heavy elements' by next to nothing, and Bi's in Bi₂Se₃ by over half.", "We haven't compared a gradient at Pt with measurement, so the known error doesn't cover it.", "The remaining notes are on the crystal's structure and ground state.", "r²SCAN+rVV10 can give a metal moments that are too large, or that the real one lacks, and can choose the wrong order."], "caution": "Some of these results are doubtful; see the notes after them.", "values": {"sites": {"Ba1": {"Vzz_1e21_V_per_m2": 4.76, "asymmetry": 0.38, "isotope": "137Ba", "quadrupole_coupling_size_MHz": 27.2, "highest_NQR_line_MHz": 13.9}, "Ba2": {"Vzz_1e21_V_per_m2": 5.97, "asymmetry": 0.24, "isotope": "137Ba", "quadrupole_coupling_size_MHz": 34.1, "highest_NQR_line_MHz": 17.2}, "Ba3": {"Vzz_1e21_V_per_m2": 4.07, "asymmetry": 0.07, "isotope": "137Ba", "quadrupole_coupling_size_MHz": 23.2, "highest_NQR_line_MHz": 11.6}, "Ba4": {"Vzz_1e21_V_per_m2": 4.13, "asymmetry": 0.33, "isotope": "137Ba", "quadrupole_coupling_size_MHz": 23.6, "highest_NQR_line_MHz": 12.0}, "Rh": {"Vzz_1e21_V_per_m2": -4.88, "asymmetry": 0.35}, "Pt": {"Vzz_1e21_V_per_m2": -23.3, "asymmetry": 0.35, "Vzz_axis": "along a"}}}, "structure": {"cell": {"a": 10.733, "b": 4.342, "c": 14.687}, "sites": [["Ba", "2a", 0, 0, 0], ["Ba", "2b", 0.5, 0, 0.1931], ["Ba", "4c", 0.1702, 0, 0.7491], ["Ba", "4c", 0.3241, 0, 0.4505], ["Rh", "2a", 0, 0, 0.3579], ["Pt", "2b", 0.5, 0, 0.8432]], "relaxed_in": "r²SCAN+rVV10", "starting_structure": "a calculated one from the Open Quantum Materials Database"}, "ground_state": {"method": "r²SCAN+rVV10", "program": "dft", "energy_above_hull_meV_per_atom": 51, "magnetic_order": "ferromagnetic"}, "notes_on_the_results": {"notes": ["The gradient at Pt is what is left of large parts that cancel.", "At Ba1, Ba2, Ba3, Ba4 and Rh, a coarser mesh of k-points may change the gradient by up to a quarter, or by 0.04 × 10²¹ V/m² where it is small.", "The remaining notes are on the crystal's structure and ground state.", "Another structure of this formula, one from Alexandria in space group R-3, lies 21 meV per atom below the crystal."]}, "run_times": {"this_property": ["r²SCAN+rVV10 single point with electric field gradients (8 atoms, 1,176 k-points, spin-polarised): 5.9 min on 16 vCPUs (Intel Xeon).", "r²SCAN+rVV10 single point with electric field gradients on a coarser k-mesh as a check (8 atoms, 600 k-points, spin-polarised): 4.6 min on 16 vCPUs (Intel Xeon).", "Together these used 2.8 vCPU-hours."]}}